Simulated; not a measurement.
{"formula": "Ba3ScZr2O9", "space_group": "P-3m1", "property": "magnetocrystalline anisotropy and orbital moments", "method": {"name": "r²SCAN with spin–orbit coupling, by second variation with a local stand-in for r²SCAN's exchange–correlation kernel in the spins' response", "program": "dft", "known_error": "On 20 ferromagnetic metals in our tests, given their measured structures and orders, it had the measured easy direction for 15 and the anisotropy constant within a factor of two for 10, but another order can reverse its sign."}, "notes": ["These values belong to the calculated collinear order, which may well not be the real one, and another order would have others.", "The finest k-mesh has 1,920 points, with 127 empty bands and a smearing of 0.1 eV.", "An element's sites are numbered as they come in the structure.", "The remaining notes are on the crystal's structure and ground state.", "r²SCAN can give a metal moments that are too large, or that the real one lacks, and can choose the wrong order."], "caution": "The crystal's structure or ground state is in some doubt; see the notes after the results.", "structure": {"cell": {"a": 5.938, "c": 7.279}, "sites": [["Ba", "1a", 0, 0, 0], ["Ba", "2d", "1/3", "2/3", 0.337], ["Sc", "1b", 0, 0, 0.5], ["Zr", "2d", "1/3", "2/3", 0.8305], ["O", "3e", 0.5, 0, 0], ["O", "6i", 0.1672, 0.8328, 0.6674]], "relaxed_in": "r²SCAN", "starting_structure": "a calculated one from the Alexandria database"}, "values": {"anisotropy_constant_MJ_per_m3": null}, "ground_state": {"method": "r²SCAN", "program": "dft", "energy_above_hull_meV_per_atom": 33, "magnetic_order": "ferromagnetic", "kind_of_order_is_decided_in_this_method": false}, "notes_on_the_results": {"notes": ["None of the figures below is given as a value, since it is an oxide or a halide that comes out as a metal, which is often false and then spoils the anisotropy.", "Spin–orbit coupling is added to the collinear state by second variation. In r²SCAN the spin moments within atomic spheres are O1 0.08, O2 0.13 μB. The net spin moment gives μ₀M = 0.05 T.", "The easy axis comes out as c. Spins at right angles to it, along a, cost 0.0004 meV per magnetic atom more, so K = 0.0024 MJ/m³, to within about 0.0082 from the k-points and their smearing.", "Orbital moments within atomic spheres, in second variation, with the spins along c and then along a, and positive where parallel to the atom's spin: O2 0.002 and 0.002 μB.", "The remaining notes are on the crystal's structure and ground state.", "The magnetic order is undecided, since the lowest states are too close to rank with confidence.", "The ground state's Fermi level lies about 0.2 eV below a gap of about 3.9 eV, with 1 hole between them for every 15 atoms. The crystal's carriers and moments are those of holes in its anions' p bands. A functional without exact exchange spreads such holes too far, and so can a hybrid on the same symmetric structure. A real crystal would probably trap them, on single anions or in bonds between two, and not be a magnetic metal."]}, "run_times": {"this_property": ["r²SCAN single point with force-theorem magnetic anisotropy, 2 runs (15 atoms, 240 k-points, spin-polarised): 45 s and 89 s (1,920-point k-mesh for the non-self-consistent bands) on 16 vCPUs (AMD EPYC).", "pymatgen, Ewald sums of magnetic dipoles: 1 s on 4 vCPUs (Intel Xeon).", "Together these used 36 vCPU-minutes."]}}